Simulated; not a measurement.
{"series": "HfO2 with 2n La on cation sites and n W on cation sites, in a cell of 32 formula units, stress-free", "what_changes": "the number n", "about": "These values are gathered from the members' own records, and the series may have further members that aren't given here. A pair of members is compared in the methods that have both. The methods disagree on it if two put it in opposite orders, each by more than any stated margin, and it's otherwise too close to tell if one is within that margin. Signs are counted likewise. A percentage is null where the mean size is within the margin. Agreement between methods doesn't show that they're right.", "quantities": [{"quantity": "the monoclinic (P2₁/c) phase's energy over the polar phase's, in meV per formula unit", "methods_and_checks": ["DFT, from structures that the learned potential PET-MAD proposed. Each semilocal functional has its own relaxations, and any other method is a single point on those of r²SCAN+rVV10. The nearest checks against measurements follow, for r²SCAN+rVV10. The tetragonal phase's energy over the monoclinic's at 0 K, against the heats of that change in hot HfO2 and ZrO2: 28% too high on 2 values (mark 30%); the change is 98% off. This missed our marks. Whether the dopants with which one lab found a high remanent polarisation (Y, La, Sr, Ba, Nd, Sm and Er) favour polar over monoclinic HfO2, at 6.25%, more than those with a low one (Al, Ga, In, Mg, Co and Ni): 42 of 42 pairs go the right way. This met our marks. The order within either group wasn't tested. Which way HfO2's phases move with more Y, Sr, Ba, Mg or Ce, against experiment: 5 of 6 go the right way. This met our marks. The wrong one is Mg's."], "members": [{"member": "n = 0 (Hf32O64)", "r²SCAN+rVV10": -44.2, "r²SCAN": -61.7, "PBEsol": -60.8, "LDA": -49.6, "HSE06": -69.3, "RPA@r²SCAN": -45.1}, {"member": "n = 1 (Hf29La2WO64)", "r²SCAN+rVV10": -21.9, "r²SCAN": -38.8, "PBEsol": -38.8, "LDA": -26.7, "HSE06": -46.8}, {"member": "n = 2 (Hf26La4W2O64)", "note": "Its own record lists a doubt. The cell that is listed as the monoclinic phase is strongly distorted, and lies 38% of the way to the tetragonal phase.", "r²SCAN": -49.3, "PBEsol": -36.8, "LDA": -18.6, "HSE06": -61.8}]}, {"quantity": "the tetragonal (P4₂/nmc) phase's energy over the polar phase's, in meV per formula unit", "methods_and_checks": ["DFT, from structures that the learned potential PET-MAD proposed. Each semilocal functional has its own relaxations, and any other method is a single point on those of r²SCAN+rVV10. The nearest checks against measurements follow, for r²SCAN+rVV10. The tetragonal phase's energy over the monoclinic's at 0 K, against the heats of that change in hot HfO2 and ZrO2: 28% too high on 2 values (mark 30%); the change is 98% off. This missed our marks. Whether the dopants with which one lab found a high remanent polarisation (Y, La, Sr, Ba, Nd, Sm and Er) favour polar over monoclinic HfO2, at 6.25%, more than those with a low one (Al, Ga, In, Mg, Co and Ni): 42 of 42 pairs go the right way. This met our marks. The order within either group wasn't tested. Which way HfO2's phases move with more Y, Sr, Ba, Mg or Ce, against experiment: 5 of 6 go the right way. This met our marks. The wrong one is Mg's."], "members": [{"member": "n = 0 (Hf32O64)", "r²SCAN+rVV10": 81.3, "r²SCAN": 82.7, "PBEsol": 75.3, "LDA": 68.3, "HSE06": 77.2, "RPA@r²SCAN": 74.4}, {"member": "n = 1 (Hf29La2WO64)", "note": "Its own record lists a doubt. The cell that is listed as tetragonal is so only on average. It has distorted with the cell's own period, and only 59% of the Hf and Zr that could have eight bonds keep them. An undistorted tetragonal phase would lie higher.", "r²SCAN+rVV10": 38.0, "r²SCAN": 37.4, "PBEsol": 35.2, "LDA": 15.2, "HSE06": 32.5}, {"member": "n = 2 (Hf26La4W2O64)", "note": "A cell that was begun as the Pbcn phase ended nearest to the tetragonal one, 2.9 meV per formula unit lower in r²SCAN+rVV10, and isn't counted. Its own record lists a doubt. The cell that is listed as tetragonal is so only on average. It has distorted with the cell's own period, and only 35% of the Hf and Zr that could have eight bonds keep them. An undistorted tetragonal phase would lie higher.", "r²SCAN+rVV10": -17.0, "r²SCAN": -19.5, "PBEsol": -18.0, "LDA": -17.6, "HSE06": -23.9}], "agreement": {"margin": 2.0, "all methods": {"on_each_member's_sign": {"agree": 3, "disagree": 0}, "on_each_pair's_order": {"agree": 3, "disagree": 0}}, "r²SCAN against r²SCAN+rVV10": {"on_each_member's_sign": {"agree": 3, "disagree": 0}, "on_each_pair's_order": {"agree": 3, "disagree": 0}, "mean_difference": -0.567, "mean_absolute_difference_as_percent_of_the_mean_size": 3.3, "mean_absolute_difference_in_changes_between_members_as_percent_of_their_mean_size": 4.0}, "PBEsol against r²SCAN+rVV10": {"on_each_member's_sign": {"agree": 3, "disagree": 0}, "on_each_pair's_order": {"agree": 3, "disagree": 0}, "mean_difference": -3.27, "mean_absolute_difference_as_percent_of_the_mean_size": 7.2, "mean_absolute_difference_in_changes_between_members_as_percent_of_their_mean_size": 5.1}, "LDA against r²SCAN+rVV10": {"on_each_member's_sign": {"agree": 3, "disagree": 0}, "on_each_pair's_order": {"agree": 3, "disagree": 0}, "mean_difference": -12.1, "mean_absolute_difference_as_percent_of_the_mean_size": 26.7, "mean_absolute_difference_in_changes_between_members_as_percent_of_their_mean_size": 22.6}, "HSE06 against r²SCAN+rVV10": {"on_each_member's_sign": {"agree": 3, "disagree": 0}, "on_each_pair's_order": {"agree": 3, "disagree": 0}, "mean_difference": -5.5, "mean_absolute_difference_as_percent_of_the_mean_size": 12.1, "mean_absolute_difference_in_changes_between_members_as_percent_of_their_mean_size": 2.8}}}, {"quantity": "the polar phase's gap, in eV", "methods_and_checks": ["DFT, from structures that the learned potential PET-MAD proposed. Each semilocal functional has its own relaxations, and any other method is a single point on those of r²SCAN+rVV10. The gap counts a defect's level. The nearest checks against measurements follow. The HSE06 gap, against a film of Hf0.5Zr0.5O2: 6% too high on 1 value (mark 10%). This met our marks."], "members": [{"member": "n = 0 (Hf32O64)", "r²SCAN+rVV10": 4.98, "r²SCAN": 4.98, "PBEsol": 4.38, "LDA": 4.37, "HSE06": 6.14, "G₀W₀@r²SCAN": 6.47}, {"member": "n = 1 (Hf29La2WO64)", "r²SCAN+rVV10": 2.9, "r²SCAN": 2.95, "PBEsol": 2.55, "LDA": 2.51, "HSE06": 3.96}, {"member": "n = 2 (Hf26La4W2O64)", "r²SCAN+rVV10": 2.78, "r²SCAN": 2.82, "PBEsol": 2.43, "LDA": 2.38, "HSE06": 3.82}], "agreement": {"margin": 0.03, "all methods": {"on_each_member's_sign": {"agree": 3, "disagree": 0}, "on_each_pair's_order": {"agree": 3, "disagree": 0}}, "r²SCAN against r²SCAN+rVV10": {"on_each_member's_sign": {"agree": 3, "disagree": 0}, "on_each_pair's_order": {"agree": 3, "disagree": 0}, "mean_difference": 0.03, "mean_absolute_difference_as_percent_of_the_mean_size": 0.8, "mean_absolute_difference_in_changes_between_members_as_percent_of_their_mean_size": 2.3}, "PBEsol against r²SCAN+rVV10": {"on_each_member's_sign": {"agree": 3, "disagree": 0}, "on_each_pair's_order": {"agree": 3, "disagree": 0}, "mean_difference": -0.433, "mean_absolute_difference_as_percent_of_the_mean_size": 12.2, "mean_absolute_difference_in_changes_between_members_as_percent_of_their_mean_size": 11.4}, "LDA against r²SCAN+rVV10": {"on_each_member's_sign": {"agree": 3, "disagree": 0}, "on_each_pair's_order": {"agree": 3, "disagree": 0}, "mean_difference": -0.467, "mean_absolute_difference_as_percent_of_the_mean_size": 13.1, "mean_absolute_difference_in_changes_between_members_as_percent_of_their_mean_size": 10.0}, "HSE06 against r²SCAN+rVV10": {"on_each_member's_sign": {"agree": 3, "disagree": 0}, "on_each_pair's_order": {"agree": 3, "disagree": 0}, "mean_difference": 1.09, "mean_absolute_difference_as_percent_of_the_mean_size": 30.6, "mean_absolute_difference_in_changes_between_members_as_percent_of_their_mean_size": 5.5}}}, {"quantity": "the barrier to uniform reversal by the tetragonal structure, in meV per formula unit", "methods_and_checks": ["DFT, from structures that the learned potential PET-MAD proposed. Each semilocal functional has its own relaxations, and any other method is a single point on those of r²SCAN+rVV10. A barrier is its top over the starting state, so it leaves out the larger climb from any lower structure on the way. Barriers have no measured values. The nearest checks against measurements follow, for r²SCAN+rVV10. The steepest slope of a uniform reversal's energy against its polarisation, on the route where it's least, against the coercive fields along c of (111) HfO2 films with Ce, Y or Zr: 7.7 times as large on 5 values (mark 50%). This missed our marks. Films switch by nuclei and moving walls."], "members": [{"member": "n = 0 (Hf32O64)", "r²SCAN+rVV10": 85.6, "r²SCAN": 84.6, "PBEsol": 79.8, "LDA": 78.9, "HSE06": 80.2, "RPA@r²SCAN": 83.9}, {"member": "n = 1 (Hf29La2WO64)", "r²SCAN+rVV10": 54.2, "r²SCAN": 52.9, "PBEsol": 49.8, "LDA": 50.0, "HSE06": 48.0}, {"member": "n = 2 (Hf26La4W2O64)", "note": "No value, as the reversed state relaxed to a structure nearer to the Pbcn phase."}], "agreement": {"margin": 2.0, "all methods": {"on_each_member's_sign": {"agree": 2, "disagree": 0}, "on_each_pair's_order": {"agree": 1, "disagree": 0}}, "r²SCAN against r²SCAN+rVV10": {"on_each_member's_sign": {"agree": 2, "disagree": 0}, "on_each_pair's_order": {"agree": 1, "disagree": 0}, "mean_difference": -1.15, "mean_absolute_difference_as_percent_of_the_mean_size": 1.6, "mean_absolute_difference_in_changes_between_members_as_percent_of_their_mean_size": 1.0}, "PBEsol against r²SCAN+rVV10": {"on_each_member's_sign": {"agree": 2, "disagree": 0}, "on_each_pair's_order": {"agree": 1, "disagree": 0}, "mean_difference": -5.1, "mean_absolute_difference_as_percent_of_the_mean_size": 7.3, "mean_absolute_difference_in_changes_between_members_as_percent_of_their_mean_size": 4.5}, "LDA against r²SCAN+rVV10": {"on_each_member's_sign": {"agree": 2, "disagree": 0}, "on_each_pair's_order": {"agree": 1, "disagree": 0}, "mean_difference": -5.45, "mean_absolute_difference_as_percent_of_the_mean_size": 7.8, "mean_absolute_difference_in_changes_between_members_as_percent_of_their_mean_size": 8.0}, "HSE06 against r²SCAN+rVV10": {"on_each_member's_sign": {"agree": 2, "disagree": 0}, "on_each_pair's_order": {"agree": 1, "disagree": 0}, "mean_difference": -5.8, "mean_absolute_difference_as_percent_of_the_mean_size": 8.3, "mean_absolute_difference_in_changes_between_members_as_percent_of_their_mean_size": 2.5}}}, {"quantity": "the barrier to uniform reversal across the cation planes, in meV per formula unit", "methods_and_checks": ["DFT, from structures that the learned potential PET-MAD proposed. Each semilocal functional has its own relaxations, and any other method is a single point on those of r²SCAN+rVV10. A barrier is its top over the starting state, so it leaves out the larger climb from any lower structure on the way. Barriers have no measured values. The nearest checks against measurements follow, for r²SCAN+rVV10. The steepest slope of a uniform reversal's energy against its polarisation, on the route where it's least, against the coercive fields along c of (111) HfO2 films with Ce, Y or Zr: 7.7 times as large on 5 values (mark 50%). This missed our marks. Films switch by nuclei and moving walls."], "members": [{"member": "n = 0 (Hf32O64)", "r²SCAN+rVV10": 167.7, "r²SCAN": 182.0, "PBEsol": 170.5, "LDA": 166.2, "HSE06": 200.1, "RPA@r²SCAN": 180.2}, {"member": "n = 1 (Hf29La2WO64)", "r²SCAN+rVV10": 153.3, "r²SCAN": 166.0, "PBEsol": 153.5, "LDA": 150.2, "HSE06": 182.6}, {"member": "n = 2 (Hf26La4W2O64)", "r²SCAN+rVV10": 163.4, "r²SCAN": 175.1, "PBEsol": 161.0, "LDA": 158.4, "HSE06": 190.9}], "agreement": {"margin": 2.0, "all methods": {"on_each_member's_sign": {"agree": 3, "disagree": 0}, "on_each_pair's_order": {"agree": 3, "disagree": 0}}, "r²SCAN against r²SCAN+rVV10": {"on_each_member's_sign": {"agree": 3, "disagree": 0}, "on_each_pair's_order": {"agree": 3, "disagree": 0}, "mean_difference": 12.9, "mean_absolute_difference_as_percent_of_the_mean_size": 8.0, "mean_absolute_difference_in_changes_between_members_as_percent_of_their_mean_size": 18.1}, "PBEsol against r²SCAN+rVV10": {"on_each_member's_sign": {"agree": 3, "disagree": 0}, "on_each_pair's_order": {"agree": 3, "disagree": 0}, "mean_difference": 0.2, "mean_absolute_difference_as_percent_of_the_mean_size": 1.1, "mean_absolute_difference_in_changes_between_members_as_percent_of_their_mean_size": 36.1}, "LDA against r²SCAN+rVV10": {"on_each_member's_sign": {"agree": 3, "disagree": 0}, "on_each_pair's_order": {"agree": 3, "disagree": 0}, "mean_difference": -3.2, "mean_absolute_difference_as_percent_of_the_mean_size": 2.0, "mean_absolute_difference_in_changes_between_members_as_percent_of_their_mean_size": 24.3}, "HSE06 against r²SCAN+rVV10": {"on_each_member's_sign": {"agree": 3, "disagree": 0}, "on_each_pair's_order": {"agree": 3, "disagree": 0}, "mean_difference": 29.7, "mean_absolute_difference_as_percent_of_the_mean_size": 18.4, "mean_absolute_difference_in_changes_between_members_as_percent_of_their_mean_size": 34.0}}}, {"quantity": "the barrier on the lowest free path found, in meV per formula unit", "methods_and_checks": ["DFT, from structures that the learned potential PET-MAD proposed. Each semilocal functional has its own relaxations, and any other method is a single point on those of r²SCAN+rVV10. A barrier is its top over the starting state, so it leaves out the larger climb from any lower structure on the way. On a free path the rows of atoms needn't reverse in step, so its barrier depends on the cell's size. The main method is r²SCAN+rVV10. The other methods have only the saddle that is highest in the main one. Barriers have no measured values. The nearest checks against measurements follow, for r²SCAN+rVV10. The steepest slope of a uniform reversal's energy against its polarisation, on the route where it's least, against the coercive fields along c of (111) HfO2 films with Ce, Y or Zr: 7.7 times as large on 5 values (mark 50%). This missed our marks. Films switch by nuclei and moving walls."], "members": [{"member": "n = 0 (Hf32O64)", "r²SCAN+rVV10": 60.9, "r²SCAN": 65.4, "PBEsol": 60.0, "LDA": 59.7}, {"member": "n = 1 (Hf29La2WO64)", "r²SCAN+rVV10": 39.6, "r²SCAN": 37.5, "PBEsol": 36.8, "LDA": 36.4, "HSE06": 31.7}, {"member": "n = 2 (Hf26La4W2O64)", "note": "Not every route had a reversed state to search towards. Its own record lists a doubt. The structure found as the free path's top lies no higher than an end of its path in HSE06 (-2.6 meV per formula unit), so it's no top there, and isn't given as a barrier. r²SCAN+rVV10 found no saddle near the free path's top, which was only relaxed across PET-MAD's path, and wasn't relaxed in other functionals. The free path's top lies at 0.35 eV a cell in PET-MAD and 0.74 in r²SCAN+rVV10, where an atom has moved 0.75 Å from the path. So the search is a poor guide here, and it wasn't tested that this saddle still joins the two states."}]}, {"quantity": "the polarisation that reverses by the tetragonal structure, in μC/cm²", "methods_and_checks": ["DFT, from structures that the learned potential PET-MAD proposed. Each semilocal functional has its own relaxations, and any other method is a single point on those of r²SCAN+rVV10. The nearest checks against measurements follow, for r²SCAN+rVV10. The polarisation by the tetragonal route, against spontaneous ones inferred from Y-doped HfO2 films: 12% off on 3 values (mark 20%). This met our marks. That polarisation, against √3 times the remanent one of (111) HfO2 films with Ce, Y or Zr: 2.1 times as large on 5 values (mark 20%); the changes are 46% off; 2 of 2 go the right way. This missed our marks. A remanent value counts only the part of a film that is polar and switches."], "members": [{"member": "n = 0 (Hf32O64)", "r²SCAN+rVV10": 53.9, "r²SCAN": 52.2, "PBEsol": 54.4, "LDA": 56.9}, {"member": "n = 1 (Hf29La2WO64)", "r²SCAN+rVV10": 51.6, "r²SCAN": 49.1, "PBEsol": 51.6, "LDA": 54.3}, {"member": "n = 2 (Hf26La4W2O64)", "note": "No value, as the reversed state relaxed to a structure nearer to the Pbcn phase."}], "agreement": {"margin": 0.3, "all methods": {"on_each_member's_sign": {"agree": 2, "disagree": 0}, "on_each_pair's_order": {"agree": 1, "disagree": 0}}, "r²SCAN against r²SCAN+rVV10": {"on_each_member's_sign": {"agree": 2, "disagree": 0}, "on_each_pair's_order": {"agree": 1, "disagree": 0}, "mean_difference": -2.1, "mean_absolute_difference_as_percent_of_the_mean_size": 4.0, "mean_absolute_difference_in_changes_between_members_as_percent_of_their_mean_size": 34.8}, "PBEsol against r²SCAN+rVV10": {"on_each_member's_sign": {"agree": 2, "disagree": 0}, "on_each_pair's_order": {"agree": 1, "disagree": 0}, "mean_difference": 0.25, "mean_absolute_difference_as_percent_of_the_mean_size": 0.5, "mean_absolute_difference_in_changes_between_members_as_percent_of_their_mean_size": 21.7}, "LDA against r²SCAN+rVV10": {"on_each_member's_sign": {"agree": 2, "disagree": 0}, "on_each_pair's_order": {"agree": 1, "disagree": 0}, "mean_difference": 2.85, "mean_absolute_difference_as_percent_of_the_mean_size": 5.4, "mean_absolute_difference_in_changes_between_members_as_percent_of_their_mean_size": 13.0}}}, {"quantity": "the polarisation that reverses across the cation planes, in μC/cm²", "methods_and_checks": ["DFT, from structures that the learned potential PET-MAD proposed. Each semilocal functional has its own relaxations, and any other method is a single point on those of r²SCAN+rVV10. The nearest checks against measurements follow, for r²SCAN+rVV10. The polarisation by the tetragonal route, against spontaneous ones inferred from Y-doped HfO2 films: 12% off on 3 values (mark 20%). This met our marks. That polarisation, against √3 times the remanent one of (111) HfO2 films with Ce, Y or Zr: 2.1 times as large on 5 values (mark 20%); the changes are 46% off; 2 of 2 go the right way. This missed our marks. A remanent value counts only the part of a film that is polar and switches."], "members": [{"member": "n = 0 (Hf32O64)", "r²SCAN+rVV10": 68.2, "r²SCAN": 69.3, "PBEsol": 67.7, "LDA": 67.4}, {"member": "n = 1 (Hf29La2WO64)", "r²SCAN+rVV10": 68.1, "r²SCAN": 69.8, "PBEsol": 68.3, "LDA": 67.8}, {"member": "n = 2 (Hf26La4W2O64)", "r²SCAN+rVV10": 74.1, "r²SCAN": 76.2, "PBEsol": 74.2, "LDA": 73.8}], "agreement": {"margin": 0.3, "all methods": {"on_each_member's_sign": {"agree": 3, "disagree": 0}, "on_each_pair's_order": {"agree": 2, "disagree": 0, "too_close_to_tell": 1}}, "r²SCAN against r²SCAN+rVV10": {"on_each_member's_sign": {"agree": 3, "disagree": 0}, "on_each_pair's_order": {"agree": 2, "disagree": 0, "too_close_to_tell": 1}, "mean_difference": 1.63, "mean_absolute_difference_as_percent_of_the_mean_size": 2.3, "mean_absolute_difference_in_changes_between_members_as_percent_of_their_mean_size": 16.7}, "PBEsol against r²SCAN+rVV10": {"on_each_member's_sign": {"agree": 3, "disagree": 0}, "on_each_pair's_order": {"agree": 2, "disagree": 0, "too_close_to_tell": 1}, "mean_difference": -0.0667, "mean_absolute_difference_as_percent_of_the_mean_size": 0.4, "mean_absolute_difference_in_changes_between_members_as_percent_of_their_mean_size": 11.7}, "LDA against r²SCAN+rVV10": {"on_each_member's_sign": {"agree": 3, "disagree": 0}, "on_each_pair's_order": {"agree": 2, "disagree": 0, "too_close_to_tell": 1}, "mean_difference": -0.467, "mean_absolute_difference_as_percent_of_the_mean_size": 0.7, "mean_absolute_difference_in_changes_between_members_as_percent_of_their_mean_size": 8.3}}}]}